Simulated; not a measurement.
{"reaction": "V(OtBu)4 → V(OtBu)3 + OtBu", "what": "Loss of OtBu from tetrakis(tert-butoxo)vanadium as a radical, in the gas", "ligands": {"OtBu": "tert-butoxo"}, "about": "Each species is calculated as one uncharged molecule in vacuum, in its lowest form found, whatever its form in a real solid, liquid or vapour. Molecules are chosen to fill series, and some have never been made.", "series": ["Loss of OtBu from M(OtBu)4 as a radical, in the gas", "Loss of X from VX4 as a radical, in the gas"], "method": {"program": "The DFT code, in Gaussian basis sets, with all electrons and scalar relativity (X2C).", "structures": "Shapes, conformers and spins were searched with the learned potential OrbMol-v2. The lowest few of each spin were then relaxed in PBE0-D3(BJ), which also gave the harmonic vibrations. That used x2c-TZVPPall on C and H, and the energies' basis on other atoms.", "energies": "Single points on those structures, each with a search for lower electronic states, in x2c-TZVPPall (quadruple zeta from K on) with added diffuse functions, and with no counterpoise correction. Open shells are unrestricted, and so is a singlet where that lowers it. Each species has the spin that is lowest in ωB97M-V, which is the main method. ωB97M(2) is a double hybrid. Its second-order term can fail badly for a partly filled d shell, above all in the first row.", "thermal_terms": "An ideal gas at 1 bar, of rigid rotors with PBE0-D3(BJ)'s unscaled harmonic vibrations. The entropy of modes under about 100 cm⁻¹ is damped by Grimme's formula. Only one conformer counts, so entropies and free energies of floppy molecules are rough. All the methods share these terms, and the spin–orbit shift.", "charges_and_bond_orders": "Intrinsic charges and spin populations come from the DFT code's own form of intrinsic atomic orbitals, and bond orders are Wiberg–Mayer indices in similar orbitals.", "spin_orbit_coupling": "Only degenerate radicals' first-order lowering is counted, from their PBE0 orbitals, or for a free atom from the DFT code's built-in PBE atom."}, "check_against_measurements": "This reaction counts as unchecked, as the check had too few cases like it. On 30 measured transition metals' bond enthalpies (nearly all to F, Cl or methyl, and none of them to Zr or Hf), ωB97M-V is off by a mean of 18 kJ/mol (4.8%), and passes the marks that were set beforehand.", "check_of_the_search": "Of 139 random reactions that were searched again, with 2.5 times the effort and other random starts, 0 of 263 species and 2 of 32 saddles came out over 4 kJ/mol lower. The largest fall in a barrier was 41 kJ/mol (13%). The reaction enthalpies moved by a mean of 0.1 kJ/mol (0.04%). That leaves out 1 whose repeat hadn't ended.", "products_less_reactants": {"enthalpy_at_298_K_kJ_per_mol": {"ωB97M-V": 346.8, "PBE0-D3(BJ)": 341.9, "r²SCAN-D4": 373.6, "ωB97M(2)": 378.8}, "agreement": "The 4 values agree on its sign. They span 37 kJ/mol, or 11% of ωB97M-V's.", "its_parts_kJ_per_mol": {"ωB97M-V electronic energy": 358.0, "spin–orbit shift": -0.8, "PBE0-D3(BJ) zero-point energy": -13.3, "heating to 298 K": 2.9}, "PBE0-D3(BJ)_entropy_at_298_K_J_per_mol_K": 243, "ωB97M-V_Gibbs_energy_at_1_bar_kJ_per_mol": {"298 K": 274, "500 K": 224, "700 K": 175}, "D3(BJ)_dispersion's_part_of_PBE0's_value_kJ_per_mol": 33.6}, "the_broken_bond_in_PBE0-D3(BJ)": {"ligand": "OtBu", "distances_Å": {"V–O": 1.772}, "bond_order": 0.94, "relaxed_force_constant_N_per_m": 371, "ligand's_intrinsic_charge_e": -0.37, "ligand's_Bader_charge_e": -0.54, "electronic_energy_to_part_the_unrelaxed_fragments_kJ_per_mol": 400, "their_relaxation_afterwards_kJ_per_mol": {"the rest": -41, "the ligand": -5}}, "ceilings_on_the_rate": {"method": "A rough ceiling, as no path was searched: the equilibrium constant, times the rate at which the two products would rejoin if every collision of hard spheres 5 Å across did so, and at most kT/h. A barrier to rejoining, a change of spin or the need to line up makes the real rate lower, perhaps by powers of ten. It's the forward rate alone, in the high-pressure limit, so a small molecule at a reactor's pressure can be far slower, and a surface far faster. The rates aren't checked against measurements, and an error of 10 kJ/mol changes one 8-fold at 300 °C. The methods share their entropies, whose error can be tenfold too, and isn't in the spread.", "200 °C": {"log10_of_the_rate_per_s": {"ωB97M-V": -15.8, "PBE0-D3(BJ)": -15.2, "r²SCAN-D4": -18.7, "ωB97M(2)": -19.3}, "spread_across_methods_in_powers_of_ten": 4.1, "in_ωB97M-V": {"set_by": "the products' parting", "ΔH_kJ_per_mol": 345, "log10_of_the_prefactor_of_exp(−ΔH/RT)_per_s": 22.4}}, "300 °C": {"log10_of_the_rate_per_s": {"ωB97M-V": -9.1, "PBE0-D3(BJ)": -8.7, "r²SCAN-D4": -11.6, "ωB97M(2)": -12.0}, "spread_across_methods_in_powers_of_ten": 3.4, "in_ωB97M-V": {"set_by": "the products' parting", "ΔH_kJ_per_mol": 344, "log10_of_the_prefactor_of_exp(−ΔH/RT)_per_s": 22.3}}, "400 °C": {"log10_of_the_rate_per_s": {"ωB97M-V": -4.4, "PBE0-D3(BJ)": -4.1, "r²SCAN-D4": -6.5, "ωB97M(2)": -6.9}, "spread_across_methods_in_powers_of_ten": 2.9, "in_ωB97M-V": {"set_by": "the products' parting", "ΔH_kJ_per_mol": 343, "log10_of_the_prefactor_of_exp(−ΔH/RT)_per_s": 22.2}}}, "species": [{"species": "V(OtBu)4", "name": "tetrakis(tert-butoxo)vanadium", "formula": "C16H36O4V", "spin": "doublet", "⟨S²⟩_in_ωB97M-V": 0.756, "starts_relaxed": {"by the learned potential": 48, "by DFT, until clearly higher": 2}, "in_PBE0-D3(BJ)": {"bonds_to_the_centre": [{"ligand": "OtBu", "count": 4, "distances_Å": {"V–O": 1.772}, "bond_order": 0.94, "relaxed_force_constant_N_per_m": 371, "ligand's_intrinsic_charge_e": -0.37}], "angles_degrees": {"O–V–O": [108, 110]}, "centre's_charge_e": {"intrinsic": 1.48, "Bader": 2.16}, "centre's_intrinsic_spin_population": 1.01, "dipole_moment_D": 0.0, "highest_filled_level_eV": -5.89, "orbital_gap_eV": 4.42, "zero_point_energy_kJ_per_mol": 1322.0, "entropy_at_298_K_J_per_mol_K": 756, "strongest_harmonic_infrared_bands_[cm⁻¹,km/mol]": [[640, 221], [987, 783], [997, 393], [1211, 554], [3136, 412]], "atoms_Å": "V 0.000 0.000 0.000; C -2.338 2.697 0.159; C -1.923 1.918 -1.081; C -0.776 2.618 -1.796; C -3.102 1.728 -2.023; O -1.519 0.616 -0.673; H -2.669 3.703 -0.108; H -3.159 2.187 0.666; H -1.498 2.776 0.850; H 0.071 2.759 -1.121; H -1.091 3.599 -2.155; H -0.439 2.027 -2.649; H -2.798 1.148 -2.896; H -3.486 2.692 -2.362; H -3.905 1.192 -1.516; C 2.106 -0.584 -3.453; C 1.308 -1.208 -2.319; C 2.065 -2.373 -1.698; C -0.060 -1.660 -2.813; O 1.157 -0.198 -1.328; H 3.068 -0.227 -3.083; H 2.285 -1.311 -4.247; H 1.564 0.264 -3.874; H 2.216 -3.171 -2.427; H 3.042 -2.040 -1.344; H 1.506 -2.774 -0.850; H -0.634 -2.113 -2.002; H -0.625 -0.812 -3.202; H 0.048 -2.400 -3.609; C 2.760 2.141 0.766; C 1.941 1.315 1.746; C 2.594 -0.039 1.984; C 1.757 2.057 3.061; O 0.639 1.138 1.199; H 3.767 2.315 1.151; H 2.836 1.621 -0.191; H 2.284 3.109 0.599; H 2.731 -0.573 1.042; H 1.974 -0.653 2.639; H 3.574 0.086 2.450; H 2.721 2.253 3.534; H 1.253 3.009 2.888; H 1.148 1.466 3.747; C -1.746 -0.916 2.605; C -1.322 -2.021 1.647; C -2.488 -2.447 0.768; C -0.759 -3.207 2.416; O -0.276 -1.556 0.801; H -2.515 -1.279 3.290; H -0.893 -0.570 3.191; H -2.154 -0.065 2.056; H -3.314 -2.825 1.375; H -2.175 -3.237 0.083; H -2.845 -1.599 0.181; H -1.518 -3.638 3.072; H 0.091 -2.894 3.025; H -0.420 -3.978 1.722"}}, {"species": "V(OtBu)3", "name": "tris(tert-butoxo)vanadium", "formula": "C12H27O3V", "spin": "triplet", "⟨S²⟩_in_ωB97M-V": 2.01, "spins_tried": ["singlet", "triplet"], "electronic_energies_of_other_low_spins_over_this_one_kJ_per_mol": {"broken-symmetry singlet (a mixture of spins, with ⟨S²⟩ = 0.70 in ωB97M-V)": {"ωB97M-V": 23.4, "PBE0-D3(BJ)": 29.8, "r²SCAN-D4": 22.4, "ωB97M(2)": 19.2}}, "starts_relaxed": {"by the learned potential": 98, "by DFT, until clearly higher": 4}, "in_PBE0-D3(BJ)": {"bonds_to_the_centre": [{"ligand": "OtBu", "count": 1, "distances_Å": {"V–O": 1.783}, "bond_order": 0.88, "relaxed_force_constant_N_per_m": 235, "ligand's_intrinsic_charge_e": -0.44}, {"ligand": "OtBu", "count": 1, "distances_Å": {"V–O": 1.799}, "bond_order": 0.86, "relaxed_force_constant_N_per_m": 308, "ligand's_intrinsic_charge_e": -0.46}, {"ligand": "OtBu", "count": 1, "distances_Å": {"V–O": 1.752}, "bond_order": 0.95, "relaxed_force_constant_N_per_m": 414, "ligand's_intrinsic_charge_e": -0.4}], "angles_degrees": {"O–V–O": [113, 119, 127]}, "centre's_charge_e": {"intrinsic": 1.29, "Bader": 1.82}, "centre's_intrinsic_spin_population": 2.06, "dipole_moment_D": 2.07, "highest_filled_level_eV": -5.64, "orbital_gap_eV": 4.45, "zero_point_energy_kJ_per_mol": 987.6, "entropy_at_298_K_J_per_mol_K": 676, "strongest_harmonic_infrared_bands_[cm⁻¹,km/mol]": [[1006, 334], [1034, 226], [1091, 351], [1217, 526], [3131, 213]], "atoms_Å": "V 0.000 0.000 0.000; C -1.324 -3.546 1.436; C -1.830 -2.287 0.745; C -2.064 -2.552 -0.737; C -3.107 -1.790 1.408; O -0.845 -1.290 0.895; H -1.125 -3.340 2.489; H -2.058 -4.351 1.370; H -0.396 -3.883 0.970; H -1.138 -2.874 -1.216; H -2.413 -1.644 -1.236; H -2.817 -3.329 -0.882; H -3.457 -0.878 0.919; H -3.899 -2.539 1.348; H -2.920 -1.563 2.458; C -2.275 1.841 -1.232; C -1.519 2.525 -0.097; C -0.780 3.748 -0.625; C -2.482 2.918 1.014; O -0.564 1.646 0.456; H -1.584 1.529 -2.020; H -3.011 2.513 -1.677; H -2.803 0.959 -0.860; H -0.211 4.214 0.180; H -0.082 3.453 -1.412; H -1.474 4.485 -1.034; H -2.987 2.032 1.403; H -1.935 3.386 1.833; H -3.237 3.620 0.653; C 1.643 0.782 -3.476; C 1.805 -0.418 -2.554; C 1.306 -1.689 -3.228; C 3.254 -0.571 -2.118; O 1.027 -0.192 -1.406; H 0.596 0.899 -3.762; H 1.966 1.692 -2.969; H 2.237 0.659 -4.383; H 1.879 -1.900 -4.132; H 1.404 -2.538 -2.549; H 0.255 -1.583 -3.500; H 3.355 -1.413 -1.431; H 3.901 -0.748 -2.979; H 3.593 0.333 -1.609"}}, {"species": "OtBu", "name": "tert-butoxyl radical", "formula": "C4H9O", "smiles": "CC(C)(C)[O]", "spin": "doublet", "⟨S²⟩_in_ωB97M-V": 0.754}], "run_times": ["search over shapes, conformers and spins, with the learned potential OrbMol-v2, 3 runs (14 to 57 atoms): 17 to 940 s each on 4 vCPUs (AMD EPYC, Intel Xeon).", "PBE0-D3(BJ) relaxations and vibrations, in the DFT code (57 atoms): 1,875 s on 32 vCPUs (AMD EPYC).", "single points in four functionals, with PBE0's charges and bond orders, in the DFT code (57 atoms): 954 s on 32 vCPUs (AMD EPYC).", "PBE0-D3(BJ) relaxations and vibrations, in the DFT code (43 atoms): 4,136 s on 16 vCPUs (AMD EPYC).", "single points in four functionals, with PBE0's charges and bond orders, in the DFT code, 2 runs (43 atoms): 1,135 to 1,199 s each on 16 vCPUs (AMD EPYC).", "PBE0-D3(BJ) relaxations and vibrations, in the DFT code (14 atoms): 50 s on 4 vCPUs (AMD EPYC).", "single points in four functionals, with PBE0's charges and bond orders, in the DFT code (14 atoms): 85 s on 4 vCPUs (AMD EPYC).", "PBE0-D3(BJ) single points of the two unrelaxed fragments, in the DFT code (43 atoms): 51 s on 16 vCPUs (AMD EPYC)."]}